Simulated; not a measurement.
{"formula": "CaScO(BO3)", "space_group": "Pnma", "property": "orbital make-up of the electronic states", "method": {"name": "r²SCAN, with Löwdin's projections of the states", "program": "our DFT code", "known_error": "In our tests on 61 crystals, our DFT code and VASP agreed within 0.05 eV on a centre and 1 point on a share nine times in ten, but another choice of orbitals often changes a share by 10 to 60% of itself, and typically moves a centre by 0.1 eV, or by 0.3 for an early metal's d and 0.7 for a metal's p."}, "notes": ["Our DFT code projects the states on free atoms' orbitals, made orthogonal by Löwdin's method, and our own script averages over energy, so counts and shares are approximate.", "A shell's centre is the mean energy of the middle 80% of its filled states, over all its element's atoms, and its marks are the means around their 10% and 90% points. Its count includes its share of the bonds, so a formally empty shell has one too.", "What a shell has below the lowest energy that is counted, as in the 2s bands of N, O and F, is left out, so its count can be short.", "Energies are from the valence-band top, and states are counted down to −12 eV. A shell may have gaps between its marks, so its centre is a mean and needn't be a level. Weight in a distant band can pull a mark far out, and the centre too.", "The shares of the highest filled and the lowest empty state are means over any states that are degenerate with them. Those within 0.3 eV can differ, since a flatter band nearby can outweigh that state.", "The rest of the states lies in shells that aren't named, such as most elements' outer s, or in no orbital, as between the atoms. Most metals' empty p shells aren't projected on, so their neighbours' counts and shares take in part of that weight.", "The empty d shell of Ca is projected on for the shares, and not for the counts.", "The d shells of Ca and Sc are wide enough to take in part of the neighbours' states, so their weight in the filled states can be too high.", "The remaining notes are on the crystal's structure and ground state.", "The gap in r²SCAN is typically 20 to 30% too narrow, by our tests."], "values": {"filled_shells": {"Sc 3d": {"electrons_per_atom": 1.2, "centre_eV": -2.44, "lower_mark_eV": -4.8, "upper_mark_eV": -1.1}, "B 2p": {"electrons_per_atom": 1.0, "centre_eV": -4.31, "lower_mark_eV": -4.9, "upper_mark_eV": -3.1}, "O 2p": {"electrons_per_atom": 5.1, "centre_eV": -2.36, "lower_mark_eV": -5.1, "upper_mark_eV": -0.6}}, "shares_within_0.3_eV_of_the_valence_band_top_percent": {"O 2p": 95, "Sc 3d": 2, "Ca 3d": 1, "the rest": 1}, "shares_within_0.3_eV_of_the_conduction_band_bottom_percent": {"Sc 3d": 84, "O 2p": 6, "Ca 3d": 3, "B 2p": 1, "the rest": 5}, "shares_of_the_highest_filled_state_percent": {"O 2p": 97, "Sc 3d": 1, "the rest": 1}, "shares_of_the_lowest_empty_state_percent": {"Sc 3d": 74, "Ca 3d": 12, "O 2p": 7, "the rest": 8}}, "structure": {"cell": {"a": 10.273, "b": 3.349, "c": 9.386}, "sites": [["Ca", "4c", 0.089, 0.25, 0.1563], ["Sc", "4c", 0.1085, 0.25, 0.5733], ["B", "4c", 0.1967, 0.25, 0.8649], ["O", "4c", 0.0028, 0.25, 0.3839], ["O", "4c", 0.0636, 0.25, 0.8751], ["O", "4c", 0.2577, 0.25, 0.7339], ["O", "4c", 0.2682, 0.25, 0.9897]], "relaxed_in": "r²SCAN", "starting_structure": "a measured one from the Crystallography Open Database"}, "ground_state": {"method": "r²SCAN", "program": "our DFT code", "energy_above_hull_meV_per_atom": 0, "magnetic_order": "none"}, "run_times": {"this_property": ["Our DFT code, r²SCAN single point with density of states, 2 runs (28 atoms, 72 k-points, 612-point k-mesh for the density of states): 40 s each on 16 vCPUs (AMD EPYC).", "Of these, the runs added for the analysis of the shells (methods run: r²SCAN) used 11 vCPU-minutes.", "Of these, the runs added for the analysis of the band edges (methods run: r²SCAN) used 11 vCPU-minutes.", "A calculation may also rest on runs that weren't added for it."]}}